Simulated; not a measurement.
{"formula": "ScTa2C3", "space_group": "Immm", "property": "optical response and colour of a metal", "method": {"name": "r²SCAN", "program": "dft", "known_error": "In our tests on 21 metals, its reflectance near 633 nm missed the measured one by 4 percentage points in the median, but by 19 to 28 in copper, TiN and AuAl₂, and in an earlier test by 38 in VN."}, "notes": ["The spectrum is that of independent particles, without local fields or spin–orbit coupling. The free electrons' damping isn't calculated, but taken as 0.1 eV. The transitions between bands are smeared by 0.1 eV, and their lifetimes, which would smooth peaks and dips, are left out.", "A reflectance is a flat surface's at normal incidence, and the colour is that of its mirror reflection in daylight. They and ε are means over polarisations. The film is free-standing and has that mean ε, and the sunlight is AM1.5G. The sphere is far smaller than the wavelength, and a value for a range is a mean over photon energy. The dip is the lowest clear local minimum from 390 to 750 nm, and its place is only rough.", "The lowest plasmon is taken as the first energy at which ε₁ rises through zero with an ε₂ under 2, or under 5 if that zero is sharp. The strongest peak of energy loss can lie far higher. Over 8 eV ε₁ often grazes zero, so the plasmon can be many eV wide, and another zero could have counted. Its energy hasn't been tested against measurement."], "structure": {"cell": {"a": 3.18, "b": 4.484, "c": 9.579}, "sites": [["Sc", "2a", 0, 0, 0], ["Ta", "4i", 0, 0, 0.335], ["C", "2d", 0.5, 0, 0.5], ["C", "4j", 0.5, 0, 0.1725]], "relaxed_in": "r²SCAN", "starting_structure": "a calculated one from the Alexandria database"}, "values": {"unscreened_plasma_energy_of_free_electrons_eV": 5.37, "least_unscreened_plasma_energy_over_polarisations_eV": 4.73, "polarisation_of_plasmon_and_onset": "along b", "lowest_plasmon_eV": 18.23, "interband_onset_eV": null, "reflectance_percent": {"450 nm": 38, "550 nm": 35, "633 nm": 30, "650 nm": 30}, "permittivity_at_633_nm": {"ε1": 5.5, "ε2": 7.1}, "dip_in_reflectance": {"wavelength_nm": 660, "reflectance_percent": 30}, "interband_ε2": {"0.5 eV": 23, "0.75 eV": 12, "1 eV": 17, "1.25 eV": 10, "1.5 eV": 7.2, "2 eV": 6.9, "3 eV": 11, "5 eV": 11}, "colour_CIELAB": {"L*": 65, "a*": -4, "b*": -4, "C*": 6}, "sunlight_absorbed_by_an_opaque_piece_percent": 50, "daylight_through_a_10_nm_film_percent": 42, "width_of_hyperbolic_range_eV": 0.0, "absorption_of_a_small_sphere_in_water_um2_per_um3": {"400 to 700 nm": 12, "700 to 1350 nm": 12}, "mean_interband_ε2_from_800_to_2500_nm": 13}, "ground_state": {"method": "r²SCAN", "program": "dft", "energy_above_hull_meV_per_atom": 0, "magnetic_order": "none"}, "notes_on_the_results": {"notes": ["The free electrons' plasma energy is 5.37 eV (5.6 along a, 5.7 along b and 4.7 along c). The plasmon is given for light polarised along b, where the crystal conducts best. That polarisation's ε₁ first rises through zero at 1.54 eV, but with an ε₂ of 6.8 that is too damped to count as a plasmon. The lowest zero that is sharp, or has little loss, is the plasmon at 18.23 eV.", "Up to 8 eV, the mean ε₂ of the transitions between bands has a local peak of 14 at 4.6 eV. For light polarised along b, the ε₂ of the transitions between bands is already over 1 at 0.3 eV, the lowest energy that is looked at, so no onset is given. A clear window, in which it stays under 1 just above the plasmon, is looked for only where the plasmon lies under 5 eV.", "At 633 nm, depending on the polarisation, it reflects 28% along a, 30% along b and 32% along c, a contrast of 4 points.", "Between 0.5 and 5 eV, a small sphere of it in water absorbs with its most prominent peak at 1.54 eV, where its cross-section for each volume is 20 μm² per μm³ and ε is −3.3 + 6.3i for the polarisation that absorbs most. By 5 eV that cross-section has risen further, to 40. The sphere's plasmon needs ε₁ near −3.5 and a small ε₂.", "From 4.87 eV to 7.82 eV, ε₁ is negative for one polarisation and positive for another, and that is the widest of several such stretches. But to count as hyperbolic it has to be larger in size than ε₂ in both, and no such range is 0.05 eV wide. Within that stretch it comes nearest at 7.56 eV, where ε is 0.72 + 7.5i along a, −1.5 + 6.7i along b and −0.57 + 7.2i along c."]}, "run_times": {"this_property": ["r²SCAN single point with independent-particle optics (6 atoms, 960 k-points, 38 empty bands, k·p interpolation between the k-points): 10 min on 4 vCPUs (AMD EPYC)."]}}